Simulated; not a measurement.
{"formula": "V10Ga6C", "space_group": "P-31m", "property": "plasma frequency and Fermi velocity", "method": {"name": "r²SCAN", "program": "The DFT code and BoltzTraP2 26.3.1", "known_error": "In our tests on 28 metals, its plasma frequencies missed the measured ones by 13% in the median and were mostly too high, most of all in the magnets Fe and FeSn, at 1.7 and 2.6 times the measured."}, "notes": ["BoltzTraP2 interpolated the bands from 336 irreducible k-points. The sums over the Fermi surface are at 300 K, without spin–orbit coupling. The plasma frequency is Drude's, unscreened. All electrons are taken to have one mean free path λ, which isn't calculated. Correlations that make electrons heavier are left out.", "These are the figures of the magnetic order that is given, and can change much with that order.", "The remaining notes are on the crystal's structure and ground state.", "r²SCAN can give a metal moments that are too large, or that the real one lacks, and can choose the wrong order."], "values": {"plasma_frequency_eV": 2.32, "rms_fermi_velocity_1e5_m_per_s": 2.09, "resistivity_times_mean_free_path_1e-16_ohm_m2": 20.6, "lowest_plasma_frequency_eV": 1.78, "highest_plasma_frequency_eV": 3.14, "resistivity_times_mean_free_path_along_best_axis_1e-16_ohm_m2": 12.3, "resistivity_times_mean_free_path_along_worst_axis_1e-16_ohm_m2": 31.1, "spin_polarisation_of_current_percent": -10}, "structure": {"cell": {"a": 7.316, "c": 4.872}, "sites": [["V", "2c", "1/3", "2/3", 0], ["V", "2d", "1/3", "2/3", 0.5], ["V", "6k", 0.2285, 0, 0.2505], ["Ga", "6k", 0.4024, 0, 0.7475], ["C", "1a", 0, 0, 0]], "relaxed_in": "r²SCAN", "starting_structure": "a calculated one from the Alexandria database"}, "ground_state": {"method": "r²SCAN", "program": "dft", "energy_above_hull_meV_per_atom": 7, "magnetic_order": "ferrimagnetic"}, "notes_on_the_results": {"notes": ["The plasma frequency is 1.78 eV in the ab plane and 3.14 along c, with a root mean square of 2.32.", "The resistivity times λ is 31.1 × 10⁻¹⁶ Ω m² in the ab plane and 12.3 along c, with a harmonic mean of 20.6.", "The mean plasma frequency is 1.56 eV for the majority spin and 1.72 eV for the minority spin, which add in squares. In these sums the two spins have 0.28 and 0.35 states per eV and atom, with root-mean-square velocities of 2.10 and 2.08 × 10⁵ m/s. With one relaxation time, the current's spin polarisation is 10%, in favour of the minority spin."]}, "run_times": {"this_property": ["r²SCAN single point with band energies, 5 runs (17 atoms, 490 k-points, spin-polarised): from 30 s (bands at 64 k-points) to 68 s (bands at 320 k-points) on 16 vCPUs (AMD EPYC), summing to 4.1 min.", "BoltzTraP2, band interpolation and Boltzmann transport, 3 runs (17 atoms): from 6 s (19 bands, 64 irreducible k-points) to 7 s (20 bands, 336 irreducible k-points) on 4 vCPUs (Intel Xeon), summing to 20 s.", "Together these used 66 vCPU-minutes."]}}